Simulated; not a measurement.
{"formula": "NaInO2", "space_group": "R-3m", "property": "Bader charges", "method": {"name": "r²SCAN, with Bader's analysis of the density", "program": "our DFT code", "known_error": "In our tests on over 100 crystals, our DFT code's and VASP's mean charges of an element differed by 0.01 e in the median, and by about 0.3 e at most, in perchlorates, where our DFT code's match a calculation with all the electrons."}, "notes": ["A Bader charge is not an oxidation state: in a salt it's usually smaller, and in an alloy it also counts how the atoms share the space.", "Our own script averages the atoms' charges, and gives any maximum of the density on a bond between two like atoms of a non-metal or metalloid to those atoms.", "The remaining notes are on the crystal's structure and ground state.", "The gap in r²SCAN is typically 20 to 30% too narrow, by our tests."], "caution": "The crystal's structure or ground state is in some doubt; see the notes after the results.", "structure": {"cell": {"a": 3.241, "c": 16.317}, "sites": [["Na", "3a", 0, 0, 0], ["In", "3b", 0, 0, 0.5], ["O", "6c", 0, 0, 0.2381]], "relaxed_in": "r²SCAN", "starting_structure": "a calculated one from the Materials Project"}, "values": {"mean_charges_e": {"Na": 0.87, "In": 1.87, "O": -1.37}, "mean_basin_volumes_Å3": {"Na": 8.0, "In": 11.8, "O": 14.8}}, "ground_state": {"method": "r²SCAN", "program": "our DFT code", "energy_above_hull_meV_per_atom": 0, "magnetic_order": "none"}, "notes_on_the_results": {"notes": ["The remaining notes are on the crystal's structure and ground state.", "Learned potentials relaxed some other structures of this formula and put them higher, and DFT didn't calculate them, so one may still be lower."]}, "run_times": {"this_property": ["Our DFT code, r²SCAN single point with Bader charges (4 atoms, 864 k-points): 5 s on 4 vCPUs (AMD EPYC)."]}}